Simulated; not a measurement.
{"formula": "Pd6Au5Ge", "space_group": "Immm", "property": "Bader charges", "method": {"name": "r²SCAN, with Bader's analysis of the density", "program": "our DFT code", "known_error": "In our tests on over 100 crystals, our DFT code's and VASP's mean charges of an element differed by 0.01 e in the median, and by about 0.3 e at most, in perchlorates, where our DFT code's match a calculation with all the electrons."}, "notes": ["A Bader charge is not an oxidation state: in a salt it's usually smaller, and in an alloy it also counts how the atoms share the space.", "Our own script averages the atoms' charges, and gives any maximum of the density on a bond between two like atoms of a non-metal or metalloid to those atoms.", "Electrons between the atoms, as in an electride, count as an atom's unless the density has a maximum there.", "The values leave out spin–orbit coupling."], "values": {"mean_charges_e": {"Pd": 0.0, "Au": -0.13, "Ge": 0.61}, "mean_basin_volumes_Å3": {"Pd": 15.2, "Au": 17.8, "Ge": 12.3}}, "structure": {"cell": {"a": 4.35, "b": 6.964, "c": 12.706}, "sites": [["Pd", "4g", 0, 0.2905, 0], ["Pd", "8l", 0, 0.2249, 0.3461], ["Au", "2b", 0, 0.5, 0.5], ["Au", "4i", 0, 0, 0.1563], ["Au", "4j", 0.5, 0, 0.3087], ["Ge", "2c", 0.5, 0.5, 0]], "relaxed_in": "r²SCAN", "starting_structure": "a calculated one from the Alexandria database"}, "ground_state": {"method": "r²SCAN", "program": "our DFT code", "energy_above_hull_meV_per_atom": 0, "magnetic_order": "none"}, "run_times": {"this_property": ["Our DFT code, r²SCAN single point with Bader charges (12 atoms, 480 k-points): 16 s on 16 vCPUs (AMD EPYC)."]}}